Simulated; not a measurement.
{"material": "amorphous SiO₂/largely crystalline HfO₂ with an oxide layer of Sr, at 10.9×10¹⁴ cations/cm²", "family": "thinner and thicker dipole layers between amorphous silica and largely crystalline hafnia", "design": {"dopant": "Sr", "codopant": null, "share": 50, "cations": 12}, "added_cations_1e14_per_cm2": {"Sr": 10.88}, "method": "Learned potentials made this structure. NEP89 quenched the two films, and PET-MAD relaxed them, and then, with every mass set to 25 u, melted the middle of the stack at 5000 K, held it at 3200 K for 4.5 ps, cooled it to 1400 K in 9 ps and then to 100 K, and relaxed it. r²SCAN at 500 eV (PAW, Γ point, dipole correction) then relaxed it for up to 12 steps, towards 0.12 eV/Å. Atoms tagged 0 stayed where the potentials put them, and those tagged 2 moved as one body. The undoped stacks' and crystalline oxides' values were calculated beforehand in the DFT code, with the same PAW files. A threshold shift is the vacuum step of a blank, which is the same stack with a layer of HfO₂, less this stack's. The blank's layer has as many cations as this one. What HSE06 adds to the blank is taken from a blank with eight. No cell was tested for whether bonds still join the silica to the hafnia.", "check_against_measurements": "At this dose the method failed its check. With La, Al and Y, mean shifts from the blank were 0.37 V off, where predicting no shift gives 0.29, though the three came out in the measured order. From the stack with no layer, which wasn't the check's zero, they were 0.20 V off. The measured values were interpolated or scaled from other doses, and the other elements and quantities are unchecked at this one. Measured with Sr alone, in other stacks: the most negative of five caps of unknown dose (Kirsch et al., Applied Physics Letters, 2008), whose shifts were 0.25 to 0.6 V in size (Sivasubramani et al., VLSI Symposium 2007).", "limits": "There is no silicon channel, gate metal or fixed charge, and the layer was put at the interface by hand. The potentials have no explicit long-range electrostatics. PET-MAD's energies favour large dipoles more than r²SCAN's do, so it probably exaggerates differences between layers. The slab's free faces can set its gap. The melt's height is fixed by an assumed volume for each oxide, which the added thickness mostly repeats.", "note": "This is one small glass. Its step scatters from glass to glass by 0.6 to 1.2 V, depending on the layer, so only the mean of many is a prediction. A state's shares are as the DFT code divides it among the atoms, and another division would give other shares.", "zero_of_the_shifts": "The blank only adds HfO₂ to HfO₂, which should shift nothing, yet its vacuum step lies 0.41 ± 0.05 V from that of the stack with no layer, for an unknown cause. So the zero of these shifts is unsure by about that much, and those from the blank were mostly more negative than the measured ones.", "threshold_shift_of_all_cells_V": {"mean": -1.608, "standard_error": 0.092, "cells": 128, "mean_from_the_stack_with_no_layer": -1.198}, "r2SCAN": {"vacuum_step_hafnia_less_silica_eV": 0.118, "slab_gap_eV": 3.348, "highest_filled_state_shares": {"O": 0.93, "Si": 0.0, "Hf": 0.0, "Sr": 0.07}, "lowest_empty_state_shares": {"O": 0.64, "Si": 0.24, "Hf": 0.01, "Sr": 0.11}, "threshold_shift_V": -1.774, "largest_force_left_eV_per_angstrom": 0.331, "dopants": {"Sr": {"effective_coordination_number": 5.08, "oxygen_bond_angstrom": 2.518, "share_of_its_oxygens_on_Si": 0.46, "share_of_its_oxygens_on_Hf": 0.59}}, "Si_O_Si_bridges": 42, "oxygens_on_one_Si": 12, "O_O_bonds": 0}, "structure_from_the_learned_potentials": {"cell_angstrom": [10.5, 10.5, 30.0], "elements": "O Si O O Si O O O O O O O Si Si O O Si Si O O Si O O O O O O Si Si O Si Si O Si Si Si O Si O O O Si Si O O O O O Si Si O O Si Si O O O O O O Si O O O O Si O O O O Si O O O O Hf O O Hf O O O O O O O Hf O O O O O O Hf O O O O Hf O O O Hf Hf O O Hf Hf O O O O O O O O Hf O Hf O Hf Hf O Hf O Hf O Hf O Hf Hf O Hf O O Hf O Hf Hf O O Hf O Hf Sr O Sr Sr Sr Sr O Sr O Sr Sr O O O O O Sr O O Sr Sr Sr O O", "tags": "111010100010011100000100100111111011000101011111000100100001010010110010122222112211112221212122112212111122211111121222122221212111212122211211111111111111111111111111", "positions_angstrom": [[2.231, 6.492, 8.92], [1.77, 7.642, 11.712], [6.638, 0.942, 11.88], [10.174, 3.996, 5.016], [5.209, 1.548, 11.297], [6.128, 1.006, 5.494], [5.373, 1.576, 9.699], [4.032, 7.667, 8.117], [0.287, 7.834, 7.332], [8.171, 8.088, 7.682], [6.355, 3.228, 15.384], [9.475, 1.37, 5.407], [5.433, 10.312, 6.388], [3.13, 5.102, 9.088], [9.908, 8.525, 9.653], [9.394, 1.398, 11.78], [9.619, 8.668, 8.082], [2.504, 10.096, 6.65], [2.319, 4.42, 5.395], [2.261, 8.677, 5.848], [0.765, 8.012, 5.788], [6.977, 7.152, 9.746], [1.303, 0.606, 6.277], [10.314, 9.224, 5.177], [8.716, 7.033, 11.67], [5.412, 8.695, 6.071], [7.575, 3.194, 5.318], [0.886, 4.626, 10.847], [6.113, 1.574, 15.436], [4.568, 5.204, 9.855], [7.106, 6.724, 11.314], [8.113, 0.7, 11.186], [10.241, 4.359, 9.676], [4.936, 7.294, 6.813], [5.161, 4.713, 11.299], [7.462, 4.5, 15.193], [6.409, 2.52, 7.62], [6.594, 1.3, 8.682], [6.242, 6.45, 7.26], [2.243, 4.132, 10.05], [8.523, 5.543, 8.24], [9.47, 8.416, 11.21], [10.264, 0.127, 6.061], [7.922, 1.014, 9.566], [6.456, 5.73, 14.724], [5.776, 1.06, 16.964], [6.734, 5.141, 11.338], [6.187, 7.481, 12.379], [9.132, 2.937, 5.725], [0.816, 5.0, 5.648], [6.099, 10.469, 7.871], [1.075, 6.194, 11.353], [6.217, 2.586, 5.995], [9.75, 4.507, 8.114], [2.442, 8.47, 10.439], [9.269, 3.171, 7.329], [0.504, 5.069, 7.246], [4.152, 6.164, 5.937], [0.719, 6.55, 5.084], [0.374, 8.536, 12.034], [3.755, 4.588, 6.167], [4.261, 5.34, 12.458], [2.544, 9.824, 8.242], [3.454, 4.271, 7.731], [0.797, 3.72, 12.151], [7.463, 6.754, 8.253], [5.095, 3.136, 11.694], [8.369, 9.571, 11.499], [3.888, 0.28, 6.247], [4.923, 3.544, 5.669], [2.705, 8.142, 8.876], [9.679, 10.195, 7.524], [9.252, 0.722, 21.421], [2.662, 2.508, 22.964], [10.436, 2.5, 23.158], [4.066, 7.749, 23.454], [2.694, 0.751, 24.915], [7.946, 0.751, 24.915], [2.646, 6.136, 16.726], [3.611, 5.59, 15.107], [10.43, 5.996, 23.163], [7.94, 4.25, 24.93], [8.063, 9.347, 19.875], [9.406, 4.39, 21.342], [1.641, 1.346, 13.585], [1.154, 0.241, 20.791], [9.313, 4.246, 23.454], [2.69, 4.248, 24.924], [0.255, 0.745, 24.974], [4.26, 6.767, 18.079], [2.654, 5.994, 22.967], [4.123, 4.156, 21.274], [7.903, 5.994, 22.968], [5.034, 7.212, 19.877], [7.913, 2.51, 22.968], [10.437, 9.494, 23.155], [3.782, 7.927, 21.28], [2.289, 8.077, 16.559], [1.404, 2.499, 24.546], [7.943, 7.747, 24.919], [1.41, 2.848, 19.665], [5.502, 7.754, 24.984], [4.841, 6.692, 13.934], [6.58, 9.611, 21.042], [1.18, 8.198, 20.505], [6.57, 6.008, 19.308], [4.066, 4.25, 23.454], [6.655, 2.502, 24.551], [5.183, 9.499, 23.162], [3.859, 0.879, 11.78], [5.327, 9.14, 19.451], [9.223, 8.052, 15.054], [6.57, 7.583, 21.271], [4.572, 2.77, 19.092], [9.575, 6.1, 19.444], [0.252, 7.748, 24.979], [2.906, 4.009, 19.592], [5.506, 0.75, 24.976], [9.318, 7.745, 23.451], [5.499, 4.25, 24.983], [2.835, 9.754, 20.635], [4.072, 0.752, 23.45], [2.691, 7.747, 24.921], [6.65, 5.999, 24.554], [5.187, 2.503, 23.161], [5.35, 2.523, 20.842], [5.179, 6.002, 23.168], [10.002, 9.474, 20.606], [2.66, 9.498, 22.966], [0.514, 6.35, 20.818], [7.906, 5.956, 20.742], [1.894, 5.707, 19.608], [1.403, 9.495, 24.546], [0.749, 5.745, 16.311], [7.912, 9.498, 22.967], [8.558, 2.53, 20.8], [0.249, 4.246, 24.98], [9.323, 0.746, 23.449], [6.653, 9.499, 24.548], [4.283, 0.65, 21.312], [6.96, 3.822, 20.664], [1.399, 5.994, 24.55], [9.342, 7.592, 21.41], [0.849, 1.116, 18.77], [4.323, 9.108, 17.136], [0.918, 1.861, 16.983], [5.734, 4.629, 17.58], [3.284, 10.041, 13.727], [7.383, 9.039, 14.049], [3.407, 1.908, 16.99], [2.756, 7.687, 12.948], [9.864, 2.05, 14.084], [8.705, 4.214, 14.222], [7.841, 0.481, 18.058], [10.175, 6.174, 14.031], [6.864, 1.188, 20.472], [7.986, 4.709, 16.713], [2.714, 0.058, 18.713], [3.104, 4.251, 17.59], [7.479, 0.833, 14.974], [10.147, 4.188, 17.755], [4.632, 1.415, 14.727], [5.017, 8.465, 14.813], [1.344, 1.371, 11.28], [10.404, 7.994, 17.045], [3.249, 3.242, 13.553], [9.305, 2.174, 19.018], [10.185, 9.941, 18.631]]}, "structure_after_r2SCAN": {"cell_angstrom": [10.5, 10.5, 30.0], "elements": "O Si O O Si O O O O O O O Si Si O O Si Si O O Si O O O O O O Si Si O Si Si O Si Si Si O Si O O O Si Si O O O O O Si Si O O Si Si O O O O O O Si O O O O Si O O O O Si O O O O Hf O O Hf O O O O O O O Hf O O O O O O Hf O O O O Hf O O O Hf Hf O O Hf Hf O O O O O O O O Hf O Hf O Hf Hf O Hf O Hf O Hf O Hf Hf O Hf O O Hf O Hf Hf O O Hf O Hf Sr O Sr Sr Sr Sr O Sr O Sr Sr O O O O O Sr O O Sr Sr Sr O O", "tags": "111010100010011100000100100111111011000101011111000100100001010010110010122222112211112221212122112212111122211111121222122221212111212122211211111111111111111111111111", "positions_angstrom": [[2.209, 6.512, 8.85], [1.657, 7.667, 11.65], [6.427, 0.902, 11.863], [10.174, 3.996, 5.016], [5.038, 1.602, 11.23], [6.128, 1.006, 5.494], [5.308, 1.53, 9.649], [4.032, 7.667, 8.117], [0.287, 7.834, 7.332], [8.171, 8.088, 7.682], [5.599, 3.479, 15.063], [9.475, 1.37, 5.407], [5.433, 10.312, 6.388], [3.117, 5.14, 9.074], [9.861, 8.55, 9.661], [9.071, 1.637, 11.965], [9.619, 8.668, 8.082], [2.504, 10.096, 6.65], [2.319, 4.42, 5.395], [2.261, 8.677, 5.848], [0.765, 8.012, 5.788], [6.928, 7.194, 9.713], [1.303, 0.606, 6.277], [10.314, 9.224, 5.177], [8.583, 7.171, 11.685], [5.412, 8.695, 6.071], [7.575, 3.194, 5.318], [0.848, 4.676, 10.816], [5.401, 1.894, 15.514], [4.529, 5.299, 9.874], [6.971, 6.869, 11.308], [7.957, 0.82, 11.234], [10.216, 4.318, 9.66], [4.936, 7.294, 6.813], [5.094, 4.792, 11.334], [6.871, 4.578, 15.221], [6.409, 2.52, 7.62], [6.594, 1.3, 8.682], [6.242, 6.45, 7.26], [2.218, 4.198, 10.038], [8.523, 5.543, 8.24], [9.388, 8.516, 11.217], [10.264, 0.127, 6.061], [7.896, 1.118, 9.605], [6.145, 5.99, 14.769], [4.945, 1.725, 17.068], [6.649, 5.281, 11.42], [6.012, 7.681, 12.292], [9.132, 2.937, 5.725], [0.816, 5.0, 5.648], [6.099, 10.469, 7.871], [0.952, 6.261, 11.239], [6.217, 2.586, 5.995], [9.75, 4.507, 8.114], [2.362, 8.479, 10.393], [9.269, 3.171, 7.329], [0.504, 5.069, 7.246], [4.152, 6.164, 5.937], [0.719, 6.55, 5.084], [0.307, 8.608, 12.026], [3.755, 4.588, 6.167], [4.171, 5.366, 12.499], [2.544, 9.824, 8.242], [3.454, 4.271, 7.731], [0.754, 3.778, 12.11], [7.463, 6.754, 8.253], [5.079, 3.194, 11.595], [8.344, 9.719, 11.444], [3.888, 0.28, 6.247], [4.923, 3.544, 5.669], [2.691, 8.153, 8.852], [9.679, 10.195, 7.524], [8.294, 1.375, 21.33], [1.668, 3.201, 22.872], [9.443, 3.192, 23.067], [3.072, 8.442, 23.362], [1.701, 1.444, 24.823], [6.952, 1.444, 24.824], [2.007, 6.846, 16.453], [3.308, 6.088, 15.173], [9.436, 6.689, 23.071], [6.946, 4.943, 24.838], [7.112, 10.053, 19.756], [8.49, 5.074, 21.271], [1.274, 1.454, 13.595], [0.216, 0.9, 20.638], [8.319, 4.939, 23.362], [1.696, 4.941, 24.833], [-0.738, 1.438, 24.882], [3.179, 7.474, 18.066], [1.66, 6.687, 22.875], [3.184, 4.872, 21.161], [6.91, 6.687, 22.877], [4.073, 7.902, 19.838], [6.919, 3.203, 22.877], [9.443, 10.187, 23.063], [2.798, 8.58, 21.208], [1.882, 8.808, 15.941], [0.41, 3.192, 24.455], [6.949, 8.44, 24.828], [0.866, 3.379, 19.265], [4.508, 8.447, 24.892], [4.558, 6.947, 13.87], [5.659, 10.329, 20.939], [0.215, 8.829, 20.415], [5.556, 6.668, 19.172], [3.072, 4.943, 23.362], [5.661, 3.195, 24.459], [4.189, 10.192, 23.07], [3.646, 1.064, 11.763], [4.342, 9.82, 19.41], [8.709, 8.773, 14.763], [5.612, 8.269, 21.162], [3.78, 3.569, 18.954], [8.516, 6.742, 19.381], [-0.742, 8.44, 24.887], [2.091, 4.81, 19.395], [4.512, 1.443, 24.885], [8.324, 8.438, 23.359], [4.505, 4.943, 24.891], [1.911, 10.4, 20.534], [3.078, 1.445, 23.358], [1.697, 8.44, 24.83], [5.656, 6.692, 24.462], [4.194, 3.196, 23.069], [4.421, 3.235, 20.743], [4.186, 6.695, 23.076], [9.062, 10.119, 20.491], [1.667, 10.191, 22.874], [-0.528, 6.994, 20.771], [6.891, 6.604, 20.631], [0.715, 6.209, 19.516], [0.409, 10.188, 24.454], [0.05, 6.602, 16.225], [6.919, 10.19, 22.875], [7.656, 3.209, 20.742], [-0.745, 4.939, 24.888], [8.329, 1.44, 23.357], [5.659, 10.192, 24.456], [3.326, 1.353, 21.201], [6.055, 4.529, 20.617], [0.405, 6.687, 24.459], [8.354, 8.282, 21.318], [-0.028, 1.703, 18.641], [3.815, 9.759, 16.982], [0.05, 2.194, 16.735], [4.912, 5.298, 17.345], [2.712, 10.062, 13.811], [6.793, 9.659, 13.862], [2.571, 2.5, 17.04], [2.678, 7.72, 12.853], [9.615, 2.281, 14.326], [8.232, 4.322, 14.418], [7.111, 1.25, 17.969], [9.197, 6.602, 14.154], [5.946, 1.908, 20.39], [7.168, 4.616, 16.812], [1.807, 0.573, 18.58], [2.247, 4.969, 17.384], [6.819, 1.134, 15.34], [9.413, 4.983, 17.791], [4.044, 1.412, 14.771], [4.709, 8.716, 14.741], [0.94, 1.458, 11.343], [10.042, 9.1, 16.596], [3.058, 3.186, 13.34], [8.616, 2.872, 19.042], [9.279, 10.545, 18.504]]}, "run_times": ["melt and quench of 2 cells with the learned potential PET-MAD, 64 runs (168 atoms): 3,206 to 5,577 s each on 4 vCPUs (AMD EPYC, Intel Xeon).", "r²SCAN relaxation, 128 runs (168 atoms): 98 to 1,326 s each on 16 vCPUs (AMD EPYC, Intel Xeon).", "HSE06 single point, 4 runs (168 atoms): 426 to 1,154 s each on 16 vCPUs (AMD EPYC, Intel Xeon)."]}